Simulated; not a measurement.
{"formula": "CrNb2Se4", "space_group": "C2/m", "property": "magnetocrystalline anisotropy and orbital moments", "method": {"name": "r²SCAN with spin–orbit coupling, in the projected form, by second variation, summed by tetrahedra", "program": "dft", "known_error": "On 20 ferromagnetic metals in our tests, given their measured structures and orders, it had the measured easy direction for 16 and the anisotropy constant within a factor of two for 10, but another order can reverse its sign. r²SCAN has no unique form for spins that can tilt. On 60 random magnets with small cells, in the DFT code but with smearing, older PAW data and coarser k-meshes, the spin–orbit part in its multicollinear form, which we trust less, differed from the projected form's by a median of 21%, and had the other sign for 6. In the projected form, second variation came within 10% of self-consistent runs for 56 of the 58 of those that had both."}, "notes": ["The anisotropy is for 0 K, and includes the dipolar energy. We haven't tested the orbital moments against measurements.", "An element's sites are numbered as they come in the structure.", "The remaining notes are on the crystal's structure and ground state.", "Without a U, r²SCAN can turn an insulating sulfide or selenide with moments into a metal, as r²SCAN did GaV₄S₈ in our tests, though most such metals had no gap in HSE06 either.", "r²SCAN can give a metal moments that are too large, or that the real one lacks, and can choose the wrong order.", "r²SCAN puts the magnetic metals Cr, Fe and Co too low in energy beside many of their compounds, so this crystal's energy above the hull may be too high."], "values": {"anisotropy_constant_MJ_per_m3": 0.16, "anisotropy_energy_meV_per_magnetic_atom": 0.14, "easy_axis": "[0.32 0 1]", "hard_axis": "[1 0 −0.80]", "direction_is_clear_of_the_k_point_error": true, "orbital_moments_μB": {"spins along [0.32 0 1]": {"Cr": -0.004, "Nb": -0.003, "Se2": 0.004}, "spins along b": {"Cr": 0.008, "Nb": -0.004, "Se2": 0.003}}}, "structure": {"cell": {"a": 13.764, "b": 3.517, "c": 6.364, "beta": 115.2}, "sites": [["Cr", "2a", 0, 0, 0], ["Nb", "4i", 0.2568, 0, 0.3232], ["Se", "4i", 0.1022, 0, 0.4501], ["Se", "4i", 0.3635, 0, 0.0197]], "relaxed_in": "r²SCAN", "starting_structure": "a measured one from the Crystallography Open Database"}, "ground_state": {"method": "r²SCAN", "program": "dft", "energy_above_hull_meV_per_atom": 19, "magnetic_order": "antiferromagnetic"}, "notes_on_the_results": {"notes": ["In the calculated order, spins are parallel out to 3.52 Å, and opposed in all of the Cr–Cr pairs at 6.36 Å and in none at 7.03 Å. The real crystal's pattern can be another.", "Spin–orbit coupling is added to the collinear state by second variation. In r²SCAN the spin moments within atomic spheres are Cr ±3.28, Nb ±0.04, Se2 ±0.06 μB.", "The easiest direction is [0.32 0 1]. Spins along b cost 0.138 meV per magnetic atom more, and along [1 0 −0.80], the hardest, 0.301. The barrier between the first two is K = 0.159 MJ/m³, to within about 0.012 from the k-points and how they are summed.", "In meV per magnetic atom, the energy along b less that along [0.32 0 1] is made of +0.179 from spin–orbit coupling in second variation with smearing, +0.021 from removing the smearing and −0.061 from the dipolar fields between the atoms (without a sample's shape). Half the change in each element's spin–orbit energy is Cr +0.191, Nb +0.045, Se −0.068. That splits what two elements cause together equally between them, and would add up to the first part if second order were exact.", "Orbital moments are means over a site's atoms, projected on orthogonalised (Löwdin) atomic orbitals, in second variation, and positive where parallel to the atom's spin.", "The dipolar part is summed over the spin density of the run without spin–orbit coupling. It leaves out each atom's field on itself, taking an atom to be all the points that lie nearest to it. With touching spheres as the atoms, it would be −0.063 meV per magnetic atom, in place of −0.061.", "In its projected form, r²SCAN sees the spin density only along the direction that is being tested, so a tilt of the spins away from that direction has no exchange field.", "The finest k-mesh has 1,800 points. The directions' energies are summed on it by tetrahedra, which have no smearing but converge more slowly with the k-mesh. The density, the spin and orbital moments and the elements' shares have a Gaussian smearing of 0.1 eV. The PAW data and the cutoff, of 528 eV, are the defaults of the DFT code."]}, "run_times": {"this_property": ["r²SCAN single point (14 atoms, 225 k-points, spin-polarised): 83 s on 8 vCPUs (Intel Xeon).", "NumPy and SciPy, dipolar sum over the spin density: 10 s on 8 vCPUs (Intel Xeon).", "r²SCAN single point with force-theorem magnetic anisotropy, continued from the converged state (14 atoms, 225 k-points, 1,800-point k-mesh for the non-self-consistent bands, spin-polarised): 19 min on 8 vCPUs (Intel Xeon).", "Together these used 2.8 vCPU-hours."]}}